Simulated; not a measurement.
{"series": "on Si(100)-(2×1), with one H on each dimer atom: MMe(NMe₂)₃ binds at Si–H and loses NMe₂ as HNMe₂", "what_changes": "the central atom M", "about": "These values are gathered from the members' own records, and the series may have further members that aren't given here. A pair of members is compared in the methods that have both. The methods disagree on it if two put it in opposite orders, each by more than any stated margin, and it's otherwise too close to tell if one is within that margin. Signs are counted likewise. A percentage is null where the mean size is within the margin. Agreement between methods doesn't show that they're right.", "quantities": [{"quantity": "the barrier from the lowest earlier minimum on the surface to the saddle, in eV", "methods_and_checks": ["Plane-wave PAW DFT on slabs in VASP 6.6.1, with no zero-point terms. A learned potential proposed the structures, r²SCAN+rVV10 converged them, and any other method is a single point on those. This sort of step hasn't been checked against measurements. Where 17 of our saddles' energies from the gas were set against experiments, mostly for small molecules on silicon and metals, r²SCAN+rVV10 was off by 0.38 eV on average (70% of their mean size), and too low in 16. On the same structures the error was 0.30 eV (55%) in rev-vdW-DF2, 0.28 eV (51%) in RPBE. These checks, and any counts of repeated searches, are from calculations in our DFT code, another code. On our DFT code's structures for 81 cases, VASP's barriers and energies differed from that code's by a mean 0.016 eV in r²SCAN+rVV10 (1.4% of their mean size), by 0.009 eV or less in HSE06-D3(BJ) and RPBE (under 1%), and by 0.031 eV in rev-vdW-DF2 (3%). In the 38 quickest of 64 cases that were repeated whole, r²SCAN+rVV10's values differed by a median 0.013 eV (1%). But three of those searches ended with another path or site, and had values up to fourfold, or 1.5 eV, apart. RPBE has no dispersion term, so can put a state that dispersion binds, as it does a large adsorbed molecule, far too high. The methods' agreement is therefore also counted without it. A value “on a cluster” is a hybrid's on the slab, corrected to the named method on a cluster that is cut from it, and so isn't independent of that hybrid's."], "members": [{"member": "Si", "r²SCAN+rVV10": 1.53, "HSE06-D3(BJ)": 1.46, "rev-vdW-DF2": 1.4, "RPBE": 2.05, "ωB97M-V on a cluster": 1.64}, {"member": "Sn", "r²SCAN+rVV10": 0.38, "HSE06-D3(BJ)": 0.4, "rev-vdW-DF2": 0.33, "RPBE": 0.47, "ωB97M-V on a cluster": 0.63}], "agreement": {"margin": 0.03, "all methods but RPBE and ωB97M-V on a cluster": {"on_each_member's_sign": {"agree": 2, "disagree": 0}, "on_each_pair's_order": {"agree": 1, "disagree": 0}}, "all methods": {"on_each_member's_sign": {"agree": 2, "disagree": 0}, "on_each_pair's_order": {"agree": 1, "disagree": 0}}, "HSE06-D3(BJ) against r²SCAN+rVV10": {"on_each_member's_sign": {"agree": 2, "disagree": 0}, "on_each_pair's_order": {"agree": 1, "disagree": 0}, "mean_difference": -0.025, "mean_absolute_difference_as_percent_of_the_mean_size": 4.7, "mean_absolute_difference_in_changes_between_members_as_percent_of_their_mean_size": 7.8}, "rev-vdW-DF2 against r²SCAN+rVV10": {"on_each_member's_sign": {"agree": 2, "disagree": 0}, "on_each_pair's_order": {"agree": 1, "disagree": 0}, "mean_difference": -0.09, "mean_absolute_difference_as_percent_of_the_mean_size": 9.4, "mean_absolute_difference_in_changes_between_members_as_percent_of_their_mean_size": 7.0}, "RPBE against r²SCAN+rVV10": {"on_each_member's_sign": {"agree": 2, "disagree": 0}, "on_each_pair's_order": {"agree": 1, "disagree": 0}, "mean_difference": 0.305, "mean_absolute_difference_as_percent_of_the_mean_size": 31.9, "mean_absolute_difference_in_changes_between_members_as_percent_of_their_mean_size": 37.4}, "ωB97M-V on a cluster against r²SCAN+rVV10": {"on_each_member's_sign": {"agree": 2, "disagree": 0}, "on_each_pair's_order": {"agree": 1, "disagree": 0}, "mean_difference": 0.18, "mean_absolute_difference_as_percent_of_the_mean_size": 18.8, "mean_absolute_difference_in_changes_between_members_as_percent_of_their_mean_size": 12.2}}}, {"quantity": "the largest rise on the whole way from the reactants to the products, any desorption included, in eV", "methods_and_checks": ["Plane-wave PAW DFT on slabs in VASP 6.6.1, with no zero-point terms. A learned potential proposed the structures, r²SCAN+rVV10 converged them, and any other method is a single point on those. This sort of step hasn't been checked against measurements. Where 17 of our saddles' energies from the gas were set against experiments, mostly for small molecules on silicon and metals, r²SCAN+rVV10 was off by 0.38 eV on average (70% of their mean size), and too low in 16. On the same structures the error was 0.30 eV (55%) in rev-vdW-DF2, 0.28 eV (51%) in RPBE. These checks, and any counts of repeated searches, are from calculations in our DFT code, another code. On our DFT code's structures for 81 cases, VASP's barriers and energies differed from that code's by a mean 0.016 eV in r²SCAN+rVV10 (1.4% of their mean size), by 0.009 eV or less in HSE06-D3(BJ) and RPBE (under 1%), and by 0.031 eV in rev-vdW-DF2 (3%). In the 38 quickest of 64 cases that were repeated whole, r²SCAN+rVV10's values differed by a median 0.013 eV (1%). But three of those searches ended with another path or site, and had values up to fourfold, or 1.5 eV, apart. RPBE has no dispersion term, so can put a state that dispersion binds, as it does a large adsorbed molecule, far too high. The methods' agreement is therefore also counted without it. A value “on a cluster” is a hybrid's on the slab, corrected to the named method on a cluster that is cut from it, and so isn't independent of that hybrid's."], "members": [{"member": "Si", "r²SCAN+rVV10": 1.53, "HSE06-D3(BJ)": 1.46, "rev-vdW-DF2": 1.4, "RPBE": 2.51, "ωB97M-V on a cluster": 1.64}, {"member": "Sn", "r²SCAN+rVV10": 0.38, "HSE06-D3(BJ)": 0.4, "rev-vdW-DF2": 0.33, "RPBE": 1.0, "ωB97M-V on a cluster": 0.63}], "agreement": {"margin": 0.03, "all methods but RPBE and ωB97M-V on a cluster": {"on_each_member's_sign": {"agree": 2, "disagree": 0}, "on_each_pair's_order": {"agree": 1, "disagree": 0}}, "all methods": {"on_each_member's_sign": {"agree": 2, "disagree": 0}, "on_each_pair's_order": {"agree": 1, "disagree": 0}}, "HSE06-D3(BJ) against r²SCAN+rVV10": {"on_each_member's_sign": {"agree": 2, "disagree": 0}, "on_each_pair's_order": {"agree": 1, "disagree": 0}, "mean_difference": -0.025, "mean_absolute_difference_as_percent_of_the_mean_size": 4.7, "mean_absolute_difference_in_changes_between_members_as_percent_of_their_mean_size": 7.8}, "rev-vdW-DF2 against r²SCAN+rVV10": {"on_each_member's_sign": {"agree": 2, "disagree": 0}, "on_each_pair's_order": {"agree": 1, "disagree": 0}, "mean_difference": -0.09, "mean_absolute_difference_as_percent_of_the_mean_size": 9.4, "mean_absolute_difference_in_changes_between_members_as_percent_of_their_mean_size": 7.0}, "RPBE against r²SCAN+rVV10": {"on_each_member's_sign": {"agree": 2, "disagree": 0}, "on_each_pair's_order": {"agree": 1, "disagree": 0}, "mean_difference": 0.8, "mean_absolute_difference_as_percent_of_the_mean_size": 83.8, "mean_absolute_difference_in_changes_between_members_as_percent_of_their_mean_size": 31.3}, "ωB97M-V on a cluster against r²SCAN+rVV10": {"on_each_member's_sign": {"agree": 2, "disagree": 0}, "on_each_pair's_order": {"agree": 1, "disagree": 0}, "mean_difference": 0.18, "mean_absolute_difference_as_percent_of_the_mean_size": 18.8, "mean_absolute_difference_in_changes_between_members_as_percent_of_their_mean_size": 12.2}}}, {"quantity": "the saddle's energy from the gas, in eV", "methods_and_checks": ["Plane-wave PAW DFT on slabs in VASP 6.6.1, with no zero-point terms. A learned potential proposed the structures, r²SCAN+rVV10 converged them, and any other method is a single point on those. This sort of step hasn't been checked against measurements. Where 17 of our saddles' energies from the gas were set against experiments, mostly for small molecules on silicon and metals, r²SCAN+rVV10 was off by 0.38 eV on average (70% of their mean size), and too low in 16. On the same structures the error was 0.30 eV (55%) in rev-vdW-DF2, 0.28 eV (51%) in RPBE. These checks, and any counts of repeated searches, are from calculations in our DFT code, another code. On our DFT code's structures for 81 cases, VASP's barriers and energies differed from that code's by a mean 0.016 eV in r²SCAN+rVV10 (1.4% of their mean size), by 0.009 eV or less in HSE06-D3(BJ) and RPBE (under 1%), and by 0.031 eV in rev-vdW-DF2 (3%). In the 38 quickest of 64 cases that were repeated whole, r²SCAN+rVV10's values differed by a median 0.013 eV (1%). But three of those searches ended with another path or site, and had values up to fourfold, or 1.5 eV, apart. RPBE has no dispersion term, so can put a state that dispersion binds, as it does a large adsorbed molecule, far too high. The methods' agreement is therefore also counted without it. A value “on a cluster” is a hybrid's on the slab, corrected to the named method on a cluster that is cut from it, and so isn't independent of that hybrid's."], "members": [{"member": "Si", "r²SCAN+rVV10": 0.97, "HSE06-D3(BJ)": 0.81, "rev-vdW-DF2": 0.84, "RPBE": 2.51, "ωB97M-V on a cluster": 1.02}, {"member": "Sn", "r²SCAN+rVV10": -0.23, "HSE06-D3(BJ)": -0.34, "rev-vdW-DF2": -0.28, "RPBE": 1.0, "ωB97M-V on a cluster": -0.08}], "agreement": {"margin": 0.03, "all methods but RPBE and ωB97M-V on a cluster": {"on_each_member's_sign": {"agree": 2, "disagree": 0}, "on_each_pair's_order": {"agree": 1, "disagree": 0}}, "all methods": {"on_each_member's_sign": {"agree": 1, "disagree": 1}, "on_each_pair's_order": {"agree": 1, "disagree": 0}}, "HSE06-D3(BJ) against r²SCAN+rVV10": {"on_each_member's_sign": {"agree": 2, "disagree": 0}, "on_each_pair's_order": {"agree": 1, "disagree": 0}, "mean_difference": -0.135, "mean_absolute_difference_as_percent_of_the_mean_size": 22.5, "mean_absolute_difference_in_changes_between_members_as_percent_of_their_mean_size": 4.2}, "rev-vdW-DF2 against r²SCAN+rVV10": {"on_each_member's_sign": {"agree": 2, "disagree": 0}, "on_each_pair's_order": {"agree": 1, "disagree": 0}, "mean_difference": -0.09, "mean_absolute_difference_as_percent_of_the_mean_size": 15.0, "mean_absolute_difference_in_changes_between_members_as_percent_of_their_mean_size": 6.7}, "RPBE against r²SCAN+rVV10": {"on_each_member's_sign": {"agree": 1, "disagree": 1}, "on_each_pair's_order": {"agree": 1, "disagree": 0}, "mean_difference": 1.38, "mean_absolute_difference_as_percent_of_the_mean_size": 230.8, "mean_absolute_difference_in_changes_between_members_as_percent_of_their_mean_size": 25.8}, "ωB97M-V on a cluster against r²SCAN+rVV10": {"on_each_member's_sign": {"agree": 2, "disagree": 0}, "on_each_pair's_order": {"agree": 1, "disagree": 0}, "mean_difference": 0.1, "mean_absolute_difference_as_percent_of_the_mean_size": 16.7, "mean_absolute_difference_in_changes_between_members_as_percent_of_their_mean_size": 8.3}}}, {"quantity": "the adsorption energy, in eV", "methods_and_checks": ["Plane-wave PAW DFT on slabs in VASP 6.6.1, with no zero-point terms. A learned potential proposed the structures, r²SCAN+rVV10 converged them, and any other method is a single point on those. This sort of step hasn't been checked against measurements. Where 17 of our saddles' energies from the gas were set against experiments, mostly for small molecules on silicon and metals, r²SCAN+rVV10 was off by 0.38 eV on average (70% of their mean size), and too low in 16. On the same structures the error was 0.30 eV (55%) in rev-vdW-DF2, 0.28 eV (51%) in RPBE. These checks, and any counts of repeated searches, are from calculations in our DFT code, another code. On our DFT code's structures for 81 cases, VASP's barriers and energies differed from that code's by a mean 0.016 eV in r²SCAN+rVV10 (1.4% of their mean size), by 0.009 eV or less in HSE06-D3(BJ) and RPBE (under 1%), and by 0.031 eV in rev-vdW-DF2 (3%). In the 38 quickest of 64 cases that were repeated whole, r²SCAN+rVV10's values differed by a median 0.013 eV (1%). But three of those searches ended with another path or site, and had values up to fourfold, or 1.5 eV, apart. RPBE has no dispersion term, so can put a state that dispersion binds, as it does a large adsorbed molecule, far too high. The methods' agreement is therefore also counted without it. A value “on a cluster” is a hybrid's on the slab, corrected to the named method on a cluster that is cut from it, and so isn't independent of that hybrid's."], "members": [{"member": "Si", "r²SCAN+rVV10": -0.56, "HSE06-D3(BJ)": -0.65, "rev-vdW-DF2": -0.56, "RPBE": 0.46, "ωB97M-V on a cluster": -0.62}, {"member": "Sn", "r²SCAN+rVV10": -0.61, "HSE06-D3(BJ)": -0.75, "rev-vdW-DF2": -0.61, "RPBE": 0.52, "ωB97M-V on a cluster": -0.71}], "agreement": {"margin": 0.03, "all methods but RPBE and ωB97M-V on a cluster": {"on_each_member's_sign": {"agree": 2, "disagree": 0}, "on_each_pair's_order": {"agree": 1, "disagree": 0}}, "all methods": {"on_each_member's_sign": {"agree": 0, "disagree": 2}, "on_each_pair's_order": {"agree": 0, "disagree": 1}}, "HSE06-D3(BJ) against r²SCAN+rVV10": {"on_each_member's_sign": {"agree": 2, "disagree": 0}, "on_each_pair's_order": {"agree": 1, "disagree": 0}, "mean_difference": -0.115, "mean_absolute_difference_as_percent_of_the_mean_size": 19.7, "mean_absolute_difference_in_changes_between_members_as_percent_of_their_mean_size": 100.0}, "rev-vdW-DF2 against r²SCAN+rVV10": {"on_each_member's_sign": {"agree": 2, "disagree": 0}, "on_each_pair's_order": {"agree": 1, "disagree": 0}, "mean_difference": 0.0, "mean_absolute_difference_as_percent_of_the_mean_size": 0.0, "mean_absolute_difference_in_changes_between_members_as_percent_of_their_mean_size": 0.0}, "RPBE against r²SCAN+rVV10": {"on_each_member's_sign": {"agree": 0, "disagree": 2}, "on_each_pair's_order": {"agree": 0, "disagree": 1}, "mean_difference": 1.07, "mean_absolute_difference_as_percent_of_the_mean_size": 183.8, "mean_absolute_difference_in_changes_between_members_as_percent_of_their_mean_size": 220.0}, "ωB97M-V on a cluster against r²SCAN+rVV10": {"on_each_member's_sign": {"agree": 2, "disagree": 0}, "on_each_pair's_order": {"agree": 1, "disagree": 0}, "mean_difference": -0.08, "mean_absolute_difference_as_percent_of_the_mean_size": 13.7, "mean_absolute_difference_in_changes_between_members_as_percent_of_their_mean_size": 80.0}}}, {"quantity": "the reaction energy, in eV", "methods_and_checks": ["Plane-wave PAW DFT on slabs in VASP 6.6.1, with no zero-point terms. A learned potential proposed the structures, r²SCAN+rVV10 converged them, and any other method is a single point on those. This sort of step hasn't been checked against measurements. Where 17 of our saddles' energies from the gas were set against experiments, mostly for small molecules on silicon and metals, r²SCAN+rVV10 was off by 0.38 eV on average (70% of their mean size), and too low in 16. On the same structures the error was 0.30 eV (55%) in rev-vdW-DF2, 0.28 eV (51%) in RPBE. These checks, and any counts of repeated searches, are from calculations in our DFT code, another code. On our DFT code's structures for 81 cases, VASP's barriers and energies differed from that code's by a mean 0.016 eV in r²SCAN+rVV10 (1.4% of their mean size), by 0.009 eV or less in HSE06-D3(BJ) and RPBE (under 1%), and by 0.031 eV in rev-vdW-DF2 (3%). In the 38 quickest of 64 cases that were repeated whole, r²SCAN+rVV10's values differed by a median 0.013 eV (1%). But three of those searches ended with another path or site, and had values up to fourfold, or 1.5 eV, apart. RPBE has no dispersion term, so can put a state that dispersion binds, as it does a large adsorbed molecule, far too high. The methods' agreement is therefore also counted without it. A value “on a cluster” is a hybrid's on the slab, corrected to the named method on a cluster that is cut from it, and so isn't independent of that hybrid's."], "members": [{"member": "Si", "r²SCAN+rVV10": 0.12, "HSE06-D3(BJ)": -0.14, "rev-vdW-DF2": 0.03, "RPBE": 0.83, "ωB97M-V on a cluster": 0.1}, {"member": "Sn", "r²SCAN+rVV10": -1.0, "HSE06-D3(BJ)": -1.27, "rev-vdW-DF2": -1.04, "RPBE": -0.3, "ωB97M-V on a cluster": -1.07}], "agreement": {"margin": 0.03, "all methods but RPBE and ωB97M-V on a cluster": {"on_each_member's_sign": {"agree": 1, "disagree": 1}, "on_each_pair's_order": {"agree": 1, "disagree": 0}}, "all methods": {"on_each_member's_sign": {"agree": 1, "disagree": 1}, "on_each_pair's_order": {"agree": 1, "disagree": 0}}, "HSE06-D3(BJ) against r²SCAN+rVV10": {"on_each_member's_sign": {"agree": 1, "disagree": 1}, "on_each_pair's_order": {"agree": 1, "disagree": 0}, "mean_difference": -0.265, "mean_absolute_difference_as_percent_of_the_mean_size": 47.3, "mean_absolute_difference_in_changes_between_members_as_percent_of_their_mean_size": 0.9}, "rev-vdW-DF2 against r²SCAN+rVV10": {"on_each_member's_sign": {"agree": 1, "disagree": 0, "too_close_to_tell": 1}, "on_each_pair's_order": {"agree": 1, "disagree": 0}, "mean_difference": -0.065, "mean_absolute_difference_as_percent_of_the_mean_size": 11.6, "mean_absolute_difference_in_changes_between_members_as_percent_of_their_mean_size": 4.5}, "RPBE against r²SCAN+rVV10": {"on_each_member's_sign": {"agree": 2, "disagree": 0}, "on_each_pair's_order": {"agree": 1, "disagree": 0}, "mean_difference": 0.705, "mean_absolute_difference_as_percent_of_the_mean_size": 125.9, "mean_absolute_difference_in_changes_between_members_as_percent_of_their_mean_size": 0.9}, "ωB97M-V on a cluster against r²SCAN+rVV10": {"on_each_member's_sign": {"agree": 2, "disagree": 0}, "on_each_pair's_order": {"agree": 1, "disagree": 0}, "mean_difference": -0.045, "mean_absolute_difference_as_percent_of_the_mean_size": 8.0, "mean_absolute_difference_in_changes_between_members_as_percent_of_their_mean_size": 4.5}}}]}